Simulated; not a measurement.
{"formula": "Na3Pb2PaTe6", "space_group": "C2/m", "property": "spin–orbit splittings at the band edges", "method": {"name": "r²SCAN with spin–orbit coupling", "program": "dft", "known_error": "In our tests on 11 semiconductors with no atom heavier than tellurium, r²SCAN's split-off energies were typically 5% under the measured ones (in Carrier and Wei, arXiv:cond-mat/0403409), while its gaps are usually too narrow, and its spin splittings have had only one test against measurement (Sakano et al., arXiv:1205.3005)."}, "notes": ["The bands, and so the gap, were made self-consistent with spin–orbit coupling, with no atom moved.", "The crystal has an inversion, which with time reversal keeps every level twofold, so no band's spins are split.", "Coordinates of k are in the reciprocal axes of the conventional cell.", "The remaining notes are on the crystal's structure and ground state.", "Few compounds of Pa have been made, so a missing competing phase is likelier than usual.", "Without spin–orbit coupling, the gap in r²SCAN+rVV10 of a compound of Pb, Bi or Po can be far wider than the real one, as it is in PbTe and Bi₂Te₃.", "With spin–orbit coupling a gap in r²SCAN+rVV10 is usually too narrow, so it needn't be nearer the real one than the gap without."], "structure": {"cell": {"a": 7.876, "b": 13.644, "c": 7.757, "beta": 109.88}, "sites": [["Na", "2a", 0, 0, 0], ["Na", "4g", 0, 0.3245, 0], ["Pb", "4h", 0, 0.1648, 0.5], ["Pa", "2d", 0, 0.5, 0.5], ["Te", "4i", 0.2689, 0, 0.7402], ["Te", "8j", 0.2364, 0.3433, 0.74]], "relaxed_in": "r²SCAN+rVV10", "starting_structure": "a calculated one from the Alexandria database"}, "values": {"r²SCAN_gap_without_the_coupling_eV": 1.14, "r²SCAN_gap_with_the_coupling_eV": 0.94, "valence_top_at": "zone-boundary point k = (0, 1, 0)", "conduction_bottom_at": "near k = (0.67, 0, −0.08)", "valence_spin_splitting_meV": 0, "valence_spin_splitting_coefficient_α_eV_Å": 0, "conduction_spin_splitting_meV": 0, "conduction_spin_splitting_coefficient_α_eV_Å": 0}, "ground_state": {"method": "r²SCAN+rVV10", "program": "dft", "energy_above_hull_meV_per_atom": 0, "magnetic_order": "none"}, "notes_on_the_results": {"notes": ["Without the coupling, neither edge is a threefold level that lies clear of the other bands, so no split-off energy is given."]}, "run_times": {"this_property": ["r²SCAN single point, 2 runs (12 atoms): 12 s (3×3×3 k-mesh) and 30 s (108 k-points) on 4 vCPUs (Intel Xeon).", "r²SCAN single point with band energies, 2 runs (12 atoms, 3×3×3 k-mesh): 9 s (bands at 82 k-points) and 14 s (bands at 88 k-points) on 16 vCPUs (AMD EPYC).", "r²SCAN single point with band energies (12 atoms, 3×3×3 k-mesh, bands at 11 k-points): 19 s on 4 vCPUs (Intel Xeon).", "r²SCAN+SOC single point with band energies (12 atoms, 3×3×3 k-mesh, with a search for the band edges over many further k-points): 11 s on 16 vCPUs (AMD EPYC).", "Together these used 13 vCPU-minutes."]}}